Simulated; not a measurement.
{"formula": "Sc15C19", "space_group": "P4/mnc", "property": "orbital make-up of the electronic states", "method": {"name": "r²SCAN, with Löwdin's projections of the states", "program": "our DFT code", "known_error": "In our tests on 61 crystals, our DFT code and VASP agreed within 0.05 eV on a centre and 1 point on a share nine times in ten, but another choice of orbitals often changes a share by 10 to 60% of itself, and typically moves a centre by 0.1 eV, or by 0.3 for an early metal's d and 0.7 for a metal's p."}, "notes": ["Our DFT code projects the states on free atoms' orbitals, made orthogonal by Löwdin's method, and our own script averages over energy, so counts and shares are approximate.", "A shell's centre is the mean energy of the middle 80% of its filled states, over all its element's atoms, and its marks are the means around their 10% and 90% points. Its count includes its share of the bonds, so a formally empty shell has one too.", "Energies are from the Fermi level, and states are counted down to −17 eV. A shell may have gaps between its marks, so its centre is a mean and needn't be a level. Weight in a distant band can pull a mark far out, and the centre too.", "Densities of states are of both spins, and are converged to about 5%, except beside narrow peaks and in dips. Those at the Fermi level are averaged over about 0.1 eV, so beside a steep edge they take in its tail.", "The rest of the states lies in shells that aren't named, such as most elements' outer s, or in no orbital, as between the atoms. Most metals' empty p shells aren't projected on, so their neighbours' counts and shares take in part of that weight.", "The d shell of Sc is wide enough to take in part of the neighbours' states, so its weight in the filled states and at the Fermi level can be too high."], "structure": {"cell": {"a": 7.541, "c": 14.583}, "sites": [["Sc", "2a", 0, 0, 0], ["Sc", "4e", 0, 0, 0.3334], ["Sc", "8h", 0.2042, 0.4078, 0], ["Sc", "16i", 0.0983, 0.7165, 0.1463], ["C", "2b", 0, 0, 0.5], ["C", "4e", 0, 0, 0.1611], ["C", "8g", 0.3494, 0.8494, 0.25], ["C", "8h", 0.1032, 0.698, 0], ["C", "16i", 0.0942, 0.3029, 0.333]], "relaxed_in": "r²SCAN", "starting_structure": "a calculated one from the Materials Project"}, "values": {"filled_shells": {"Sc 3d": {"electrons_per_atom": 1.7, "centre_eV": -2.79, "lower_mark_eV": -8.0, "upper_mark_eV": -0.9}, "C 2p": {"electrons_per_atom": 3.3, "centre_eV": -3.86, "lower_mark_eV": -9.1, "upper_mark_eV": -1.3}}, "states_at_the_fermi_level_per_eV_per_atom": 0.27, "mean_states_per_eV_per_atom_in_ranges_from_the_fermi_level": {"−1.5 to 0 eV": 0.32, "−0.3 to 0 eV": 0.16, "0 to 0.3 eV": 0.24, "0 to 1.5 eV": 0.28}, "shares_at_the_fermi_level_percent": {"Sc 3d": 73, "C 2p": 24, "the rest": 3}, "states_at_the_fermi_level_per_eV_per_atom_of_its_element": {"Sc 3d": 0.45, "C 2p": 0.12}}, "ground_state": {"method": "r²SCAN", "program": "our DFT code", "energy_above_hull_meV_per_atom": 0, "magnetic_order": "none"}, "notes_on_the_results": {"notes": ["Within 1.5 eV of the Fermi level the density of states, per eV and atom and averaged over about 0.1 eV, is highest (1.09) at the lower end of that range. Within 1.5 eV of the Fermi level it is lowest (0.081) at −0.35 eV."]}, "run_times": {"this_property": ["Our DFT code, r²SCAN single point with density of states (68 atoms, 75 k-points, 405-point k-mesh for the density of states): 3.3 min on 16 vCPUs (Intel Xeon)."]}}